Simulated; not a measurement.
{"formula": "Sr2AgZn7", "space_group": "P-4m2", "property": "optical response and colour of a metal", "method": {"name": "r²SCAN", "program": "dft", "known_error": "In our tests on 21 metals, its reflectance near 633 nm missed the measured one by 4 percentage points in the median, but by 19 to 28 in copper, TiN and AuAl₂, and in an earlier test by 38 in VN."}, "notes": ["The spectrum is that of independent particles, without local fields or spin–orbit coupling. The free electrons' damping isn't calculated, but taken as 0.1 eV. The transitions between bands are smeared by 0.1 eV, and their lifetimes, which would smooth peaks and dips, are left out.", "A reflectance is a flat surface's at normal incidence, and the colour is that of its mirror reflection in daylight. They and ε are means over polarisations. The film is free-standing and has that mean ε, and the sunlight is AM1.5G. The sphere is far smaller than the wavelength, and a value for a range is a mean over photon energy.", "The lowest plasmon is taken as the first energy at which ε₁ rises through zero with an ε₂ under 2, or under 5 if that zero is sharp. The strongest peak of energy loss can lie far higher. Over 8 eV ε₁ often grazes zero, so the plasmon can be many eV wide, and another zero could have counted. Its energy hasn't been tested against measurement."], "values": {"unscreened_plasma_energy_of_free_electrons_eV": 5.38, "least_unscreened_plasma_energy_over_polarisations_eV": 4.55, "polarisation_of_plasmon_and_onset": "across c", "lowest_plasmon_eV": 10.42, "interband_onset_eV": null, "reflectance_percent": {"450 nm": 71, "550 nm": 74, "633 nm": 78, "650 nm": 78}, "permittivity_at_633_nm": {"ε1": -18, "ε2": 12}, "interband_ε2": {"0.5 eV": 87, "0.75 eV": 46, "1 eV": 32, "1.25 eV": 25, "1.5 eV": 22, "2 eV": 11, "3 eV": 4.5, "5 eV": 4.1}, "plasmonic_quality_−ε1/ε2_at_633_nm": 1.4, "colour_CIELAB": {"L*": 89, "a*": 0, "b*": 3, "C*": 3}, "sunlight_absorbed_by_an_opaque_piece_percent": 24, "daylight_through_a_10_nm_film_percent": 32, "width_of_hyperbolic_range_eV": 0.0, "absorption_of_a_small_sphere_in_water_um2_per_um3": {"400 to 700 nm": 24, "700 to 1350 nm": 3.4}, "mean_interband_ε2_from_800_to_2500_nm": 37}, "structure": {"cell": {"a": 4.382, "c": 10.637}, "sites": [["Sr", "2g", 0, 0.5, 0.2541], ["Ag", "1a", 0, 0, 0], ["Zn", "1b", 0.5, 0.5, 0], ["Zn", "1c", 0.5, 0.5, 0.5], ["Zn", "1d", 0, 0, 0.5], ["Zn", "2g", 0, 0.5, 0.6253], ["Zn", "2g", 0, 0.5, 0.8655]], "relaxed_in": "r²SCAN", "starting_structure": "a calculated one from the Alexandria database"}, "ground_state": {"method": "r²SCAN", "program": "dft", "energy_above_hull_meV_per_atom": 38, "magnetic_order": "none"}, "notes_on_the_results": {"notes": ["The free electrons' plasma energy is 5.38 eV (5.8 across c and 4.5 along c). The plasmon is given for light polarised across c, where the crystal conducts best. With the transitions between bands, the lowest plasmon lies at 10.42 eV, where that polarisation's ε₁ rises through zero and ε₂, with the free electrons' part, is 0.69.", "Up to 8 eV, the mean ε₂ of the transitions between bands has a local peak of 5.3 at 3.8 eV. For light polarised across c, the ε₂ of the transitions between bands is already over 1 at 0.3 eV, the lowest energy that is looked at, so no onset is given. A clear window, in which it stays under 1 just above the plasmon, is looked for only where the plasmon lies under 5 eV.", "The absorption of a small sphere of it in water has no strong, clear peak between 0.5 and 5 eV, but rises to 118 μm² per μm³ by 5 eV. The sphere's plasmon needs ε₁ near −3.5 and a small ε₂."]}, "run_times": {"this_property": ["r²SCAN single point with independent-particle optics (10 atoms, 294 k-points, 147-point k-mesh for the optics, 135 bands, k·p interpolation between the k-points): 73 s on 4 vCPUs (AMD EPYC)."]}}